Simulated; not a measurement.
{"formula": "C6H6Br3N", "space_group": "P2_1/m", "property": "electric field gradients and quadrupole couplings", "method": {"name": "r²SCAN+rVV10", "program": "dft", "known_error": "In our tests on 74 crystals, 83 quadrupole couplings of various elements lay typically 10% from the measured ones, and within 25% four times in five, though small ones can be far off."}, "notes": ["The gradients are for atoms at rest. Vzz is the tensor's principal value of largest size. A coupling is the size of eQVzz/h, for the isotope's tabulated quadrupole moment Q (Stone, IAEA, INDC(NDS)-0833, 2021). A site's number counts its element's sites in the structure's order.", "Our tests had no ²H, and no ¹⁴N in a molecule. Where water or a CH₃, NH₃ or NH₄ group turns, a measured coupling is an average, and can be far smaller.", "The remaining notes are on the crystal's structure and ground state.", "In a crystal of molecules, the gap in r²SCAN+rVV10 was typically 35 to 45% narrower than by G₀W₀ in our tests."], "caution": "Some of these results are doubtful; see the notes after them.", "values": {"sites": {"C1": {"Vzz_1e21_V_per_m2": 2.72, "asymmetry": 0.25}, "C2": {"Vzz_1e21_V_per_m2": -2.83, "asymmetry": 0.64}, "C3": {"Vzz_1e21_V_per_m2": 2.76, "asymmetry": 0.24}, "C4": {"Vzz_1e21_V_per_m2": -2.58, "asymmetry": 0.9}, "C5": {"Vzz_1e21_V_per_m2": -3.21, "asymmetry": 0.62}, "C6": {"Vzz_1e21_V_per_m2": 2.37, "asymmetry": 0.24}, "H1": {"Vzz_1e21_V_per_m2": 2.84, "asymmetry": 0.06, "isotope": "2H", "quadrupole_coupling_size_MHz": 0.196, "highest_NQR_line_MHz": 0.15}, "H2": {"Vzz_1e21_V_per_m2": 2.33, "asymmetry": 0.05, "isotope": "2H", "quadrupole_coupling_size_MHz": 0.161, "highest_NQR_line_MHz": 0.123}, "H3": {"Vzz_1e21_V_per_m2": 2.8, "asymmetry": 0.09, "isotope": "2H", "quadrupole_coupling_size_MHz": 0.193, "highest_NQR_line_MHz": 0.149}, "H4": {"Vzz_1e21_V_per_m2": 2.81, "asymmetry": 0.06, "isotope": "2H", "quadrupole_coupling_size_MHz": 0.194, "highest_NQR_line_MHz": 0.148}, "H5": {"Vzz_1e21_V_per_m2": 2.83, "asymmetry": 0.05, "isotope": "2H", "quadrupole_coupling_size_MHz": 0.195, "highest_NQR_line_MHz": 0.149}, "N": {"Vzz_1e21_V_per_m2": 2.44, "asymmetry": 0.62, "isotope": "14N", "quadrupole_coupling_size_MHz": 1.21, "highest_NQR_line_MHz": 1.09}, "Br1": {"Vzz_1e21_V_per_m2": 74.8, "asymmetry": 0.07, "Vzz_axis": "towards a neighbouring C", "isotope": "79Br", "quadrupole_coupling_size_MHz": 558, "highest_NQR_line_MHz": 279}, "Br2": {"Vzz_1e21_V_per_m2": -3.62, "asymmetry": 0.13, "Vzz_axis": "at 74° to the line to its nearest atom, an H", "isotope": "79Br", "quadrupole_coupling_size_MHz": 27.0, "highest_NQR_line_MHz": 13.6}, "Br3": {"Vzz_1e21_V_per_m2": 77.4, "asymmetry": 0.09, "Vzz_axis": "towards a neighbouring C", "isotope": "79Br", "quadrupole_coupling_size_MHz": 577, "highest_NQR_line_MHz": 289}}}, "structure": {"cell": {"a": 8.303, "b": 6.491, "c": 8.462, "beta": 106.76}, "sites": [["C", "2e", 0.0025, 0.25, 0.4815], ["C", "2e", 0.065, 0.25, 0.6521], ["C", "2e", 0.1129, 0.25, 0.3854], ["C", "2e", 0.2377, 0.25, 0.7258], ["C", "2e", 0.2848, 0.25, 0.4617], ["C", "2e", 0.3497, 0.25, 0.6322], ["H", "2e", 0.0628, 0.25, 0.2522], ["H", "2e", 0.4346, 0.25, 0.9435], ["H", "2e", 0.484, 0.25, 0.6919], ["H", "2e", 0.868, 0.25, 0.422], ["H", "4f", 0.2653, 0.1181, 0.9529], ["N", "2e", 0.3026, 0.25, 0.9045], ["Br", "2e", 0.4371, 0.25, 0.3321], ["Br", "2e", 0.7054, 0.25, 0.0603], ["Br", "2e", 0.9184, 0.25, 0.787]], "relaxed_in": "r²SCAN+rVV10", "starting_structure": "a measured one from the Crystallography Open Database"}, "ground_state": {"method": "r²SCAN+rVV10", "program": "dft", "energy_above_hull_meV_per_atom": 183, "magnetic_order": "none"}, "notes_on_the_results": {"notes": ["By Löwdin's projections, Br1's p orbital along the axis of Vzz holds 1.19 electrons, and the two across it 1.94 each on average; Br2's p orbital along the axis of Vzz holds 1.92 electrons, and the two across it 1.87 each on average; Br3's p orbital along the axis of Vzz holds 1.17 electrons, and the two across it 1.94 each on average. These counts move charge from anions to cations, so they compare only between sites with like neighbours, and to about 0.03 electron. In our tests such counts followed large changes of a gradient, but not always those of about 10%.", "Where the asymmetry is near 1, Vzz's sign and axis say little."]}, "run_times": {"this_property": ["r²SCAN+rVV10 single point with electric field gradients (32 atoms, 90 k-points): 8 s on 16 vCPUs (AMD EPYC).", "r²SCAN+rVV10 single point (32 atoms, 90 k-points): 18 s on 16 vCPUs (AMD EPYC).", "Together these used 6.9 vCPU-minutes."]}}